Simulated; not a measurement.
{"formula": "FeIr5", "space_group": "P4/mmm", "property": "relaxed structure and formation energy", "method": {"name": "r²SCAN", "program": "dft", "known_error": "On magnetic metals in our tests, it missed measured formation enthalpies by 0.08 eV per atom and volumes by 2% on average. Its competing phases and elements may have used any of our builds. Put on one zero, their energies agreed within 0.13 meV per atom in nine of ten, but about one magnetic run in fifty ended in another state."}, "notes": ["A learned potential took the relaxation's first steps, and DFT finished it. No distortion of lower symmetry was looked for, except any that an order of spins or orbitals brings, so the crystal may be unstable against one.", "The values with spin–orbit coupling rest on a further run, with no atom moved and the spins started along c. All the others leave it out.", "The hull is built from a list of measured and predicted phases of these elements, in the same method. Most of those were relaxed by a learned potential and then loosely by DFT, which in a few left the potential's cell as it was.", "In our tests the cohesive energies of 22 transition metals missed by 0.4 eV per atom on average, and a compound carries its elements' errors in proportion.", "The states at the Fermi level are averaged over about 0.1 eV.", "A label such as Ir1 counts that element's sites, in the structure's order.", "The formation energy is relative to ferromagnetic bcc Fe and fcc Ir.", "r²SCAN puts the magnetic metals Cr, Fe and Co too low in energy beside many of their compounds, so one that has been made can seem unstable, most of all where that element is among its competing phases. In our tests, the formation energies of CoSb, Co₂P, Zr₂Co, HfCo₂, FeGe, FeSi and Cr₃Si lay about 0.1 to 0.2 eV per atom above measured ones, but those of Pt's alloys with Cr or Fe (CrPt₃, FePt, FePt₃ and Fe₃Pt) lay about as far below.", "r²SCAN can give a metal moments that are too large, or that the real one lacks, and can choose the wrong order."], "structure": {"cell": {"a": 2.72, "c": 11.243}, "sites": [["Fe", "1a", 0, 0, 0], ["Ir", "1d", 0.5, 0.5, 0.5], ["Ir", "2g", 0, 0, 0.3295], ["Ir", "2h", 0.5, 0.5, 0.1581]], "relaxed_in": "r²SCAN", "before_relaxation": {"source": "a calculated one from the Alexandria database", "space_group": "P4/mmm", "cell": {"a": 2.732, "c": 11.352}, "sites": [["Fe", "1a", 0, 0, 0], ["Ir", "1d", 0.5, 0.5, 0.5], ["Ir", "2g", 0, 0, 0.3294], ["Ir", "2h", 0.5, 0.5, 0.1582]]}}, "values": {"formation_energy_eV_per_atom": -0.044, "energy_above_hull_meV_per_atom": 41, "cohesive_energy_eV_per_atom": 6.76, "band_gap_eV": 0.0, "states_at_fermi_level_per_eV_per_atom": 0.79, "unenhanced_sommerfeld_coefficient_mJ_per_K2_per_mol_of_atoms": 1.87, "density_g_per_cm3": 20.29, "volume_Å3_per_atom": 13.87, "magnetic_order": "antiferromagnetic", "kind_of_order_is_decided_in_this_method": true, "net_moment_μB_per_formula_unit": 0.0, "formation_energy_with_spin_orbit_eV_per_atom": -0.046, "band_gap_with_spin_orbit_eV": 0.0, "states_at_fermi_level_with_spin_orbit_per_eV_per_atom": 0.83, "dimensions_of_bonding": 3, "is_polar": false, "nearest_neighbours_Å": {"Fe–Ir": 2.62, "Ir–Ir": 2.72}, "neighbours": {"Fe": "8 Ir at 2.62 Å and 4 Fe at 2.72 Å [cuboctahedron]", "Ir1": "12 Ir at 2.72 Å [cuboctahedron]", "Ir2": "12 Ir at 2.72 Å [cuboctahedron]", "Ir3": "4 Fe at 2.62 Å and 8 Ir at 2.72 Å [cuboctahedron]"}, "lowest_mixture_of_other_formulas": [{"formula": "FeIr7", "space_group": "Fm-3m", "share_of_atoms": 0.889, "formation_energy_eV_per_atom": -0.071, "structure_is_from": "Alexandria"}, {"formula": "FeIr", "space_group": "Pm-3m", "share_of_atoms": 0.111, "formation_energy_eV_per_atom": -0.2, "structure_is_by_analogy": true}], "energy_above_that_mixture_meV_per_atom": 41}, "notes_on_the_results": {"notes": ["Another structure of this formula, one from Alexandria in space group Cmmm, lies 19 meV per atom below the crystal. That structure has a formation energy of −0.063 eV per atom and 13.9 Å³ per atom, and is listed with 6 atoms in its primitive cell. On its own mesh of k-points, that structure's gap is zero in r²SCAN."]}, "run_times": {"relaxation_and_ground_state": ["The learned potential PET-OMat, first guess at the structure, which DFT may not use (6 atoms): 12 s on 4 vCPUs (AMD EPYC).", "r²SCAN single point, 8 runs: from 8 s (6 atoms, 512 k-points, light settings) to 25 s (12 atoms, 256 k-points, spin-polarised, light settings) on 4 vCPUs (AMD EPYC), summing to 2.3 min.", "r²SCAN single point, 6 runs (spin-polarised): from 10 s (12 atoms, 256 k-points, light settings) to 25 s (24 atoms, 128 k-points, light settings) on 16 vCPUs (AMD EPYC), summing to 97 s.", "r²SCAN relaxation, 4 runs (spin-polarised): from 9 s (6 atoms, 484 k-points, 6 steps) to 54 s (24 atoms, 120 k-points, 6 steps) on 16 vCPUs (AMD EPYC), summing to 90 s.", "r²SCAN single point with band energies (12 atoms, 486 k-points, bands at 126 k-points, spin-polarised): 25 s on 16 vCPUs (AMD EPYC).", "r²SCAN single point with density of states (12 atoms, 128 k-points, 1,024-point k-mesh for the density of states, spin-polarised): 18 s on 16 vCPUs (AMD EPYC).", "r²SCAN+SOC single point with density of states (12 atoms, 128 k-points, 1,024-point k-mesh for the density of states): 40 s on 16 vCPUs (AMD EPYC).", "Together these used 82 vCPU-minutes."]}}